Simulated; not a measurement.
{"formula": "C10H8N2O8Se2V2", "space_group": "P-1", "property": "relaxed structure and formation energy", "method": {"name": "r²SCAN+rVV10", "program": "dft", "known_error": "On molecular and organic crystals with hydrogen in our tests, none with a Hubbard U, it put 14 formation energies 0.1 eV per atom below their measured enthalpies, and made volumes 5% too small, on average. Its competing phases and elements may have used any of our builds. Put on one zero, their energies agreed within 0.13 meV per atom in nine of ten, but about one magnetic run in fifty ended in another state."}, "notes": ["The hull is built from a list of measured and predicted phases of these elements, in the same method. Most of those were relaxed by a learned potential and then loosely by DFT, which in a few left the potential's cell as it was.", "In our tests the cohesive energies of 22 transition metals missed by 0.4 eV per atom on average, and a compound carries its elements' errors in proportion.", "The formation energy leaves out zero-point energy, which matters with so much hydrogen.", "An organic compound can lie far above the hull and still keep, since its bonds change only over high barriers.", "The groups are judged by their atoms' distances, and leave out bonds to metals.", "A label such as N1 counts that element's sites, in the structure's order.", "Our list of phases has no other structure of this formula, so none was compared.", "Its gap is called direct or indirect in the zone of the magnetic cell, which is twice as large as the crystal's primitive cell and folds its bands.", "Without a U, the gap in r²SCAN+rVV10 of a compound with moments on an open d shell can be several times too narrow.", "r²SCAN+rVV10 can choose the wrong magnetic order, or give one to a crystal that really has none."], "values": {"formation_energy_eV_per_atom": -0.641, "energy_above_hull_meV_per_atom": 292, "cohesive_energy_eV_per_atom": 5.12, "band_gap_eV": 1.35, "gap_is_direct": true, "least_direct_gap_eV": 1.35, "density_g_per_cm3": 2.56, "volume_Å3_per_atom": 11.03, "magnetic_order": "antiferromagnetic", "kind_of_order_is_decided_in_this_method": true, "net_moment_μB_per_formula_unit": 0.0, "covalent_groups_of_non_metals_per_formula_unit": {"C10H8N2": 1, "SeO3": 2}, "dimensions_of_bonding": 2, "is_polar": false, "nearest_neighbours_Å": {"H–C": 1.08, "N–C": 1.34, "C–C": 1.38, "V–O": 1.59, "O–Se": 1.7}, "neighbours": {"N1 and N2": "2 C at 1.34 to 1.35 Å (118° apart) and 1 V at 2.12 to 2.14 Å", "H1, H2, H3, H4, H5, H6, H7 and H8": "1 C at 1.08 Å", "V1 and V2": "4 O (1 at 1.59 and 3 at 1.92 to 2.00 Å) and 1 N at 2.12 to 2.14 Å", "C1, C2, C3 and C4": "1 H at 1.08 Å, 1 N at 1.34 to 1.35 Å and 1 C at 1.38 Å (N–C–C 123°)", "C5, C6, C7 and C8": "1 H at 1.08 Å and 2 C at 1.38 to 1.40 Å (C–C–C 119 to 120°)", "C9 and C10": "3 C at 1.39 to 1.47 Å", "O1, O2, O3, O4, O7 and O8": "1 Se at 1.70 to 1.72 Å and 1 V at 1.92 to 2.00 Å (Se–O–V 115 to 132°)", "O5 and O6": "1 V at 1.59 Å", "Se1 and Se2": "3 O at 1.70 to 1.72 Å [SeO₃ trigonal pyramid]"}, "lowest_mixture_of_other_formulas": [{"formula": "NH4HCO3", "space_group": "Pccn", "share_of_atoms": 0.365, "formation_energy_eV_per_atom": -0.965, "structure_is_from": "the Materials Project"}, {"formula": "C", "share_of_atoms": 0.268}, {"formula": "V3O5(OH)", "space_group": "P2_1/c", "share_of_atoms": 0.208, "formation_energy_eV_per_atom": -2.485, "structure_is_by_analogy": true}, {"formula": "NH4CH2O2N", "space_group": "Ibam", "share_of_atoms": 0.086, "formation_energy_eV_per_atom": -0.731, "structure_is_from": "the Materials Project"}, {"formula": "Se", "share_of_atoms": 0.062}, {"formula": "N2", "space_group": "P4_2/mnm", "share_of_atoms": 0.01, "formation_energy_eV_per_atom": -0.047, "structure_is_from": "the Materials Project"}], "energy_above_that_mixture_meV_per_atom": 292}, "structure": {"cell": {"a": 7.048, "b": 10.835, "c": 10.909, "alpha": 115.17, "beta": 106.62, "gamma": 93.54}, "sites": [["N", "2i", 0.0134, 0.3064, 0.1138], ["N", "2i", 0.0319, 0.804, 0.5731], ["H", "2i", 0.0429, 0.4045, 0.5774], ["H", "2i", 0.1028, 0.8951, 0.9362], ["H", "2i", 0.1355, 1.0095, 0.7279], ["H", "2i", 0.1559, 0.5074, 0.1788], ["H", "2i", 0.2266, 0.0616, 0.178], ["H", "2i", 0.2843, 0.544, 0.528], ["H", "2i", 0.472, 0.9786, 0.8431], ["H", "2i", 0.4962, 0.4801, 0.2892], ["V", "2i", 0.2594, 0.1738, 0.5334], ["V", "2i", 0.2687, 0.6784, 0.0094], ["C", "2i", 0.035, 0.1839, 0.1137], ["C", "2i", 0.0738, 0.676, 0.5186], ["C", "2i", 0.1754, 0.9084, 0.6876], ["C", "2i", 0.1788, 0.4094, 0.1787], ["C", "2i", 0.2196, 0.16, 0.1753], ["C", "2i", 0.2567, 0.6483, 0.5776], ["C", "2i", 0.3637, 0.8894, 0.7508], ["C", "2i", 0.3693, 0.3933, 0.2418], ["C", "2i", 0.3931, 0.2659, 0.2399], ["C", "2i", 0.4077, 0.7571, 0.6962], ["O", "2i", 0.1631, 0.231, 0.6942], ["O", "2i", 0.1646, 0.7536, 0.1656], ["O", "2i", 0.1953, 0.9968, 0.3651], ["O", "2i", 0.1978, 0.4909, 0.8555], ["O", "2i", 0.3893, 0.2974, 0.5307], ["O", "2i", 0.4098, 0.79, 0.9969], ["O", "2i", 0.4725, 0.1036, 0.6363], ["O", "2i", 0.4723, 0.6144, 0.126], ["Se", "2i", 0.2858, 0.3509, 0.8697], ["Se", "2i", 0.2848, 0.8487, 0.3491]], "relaxed_in": "r²SCAN+rVV10", "before_relaxation": {"source": "a measured one from the Crystallography Open Database", "space_group": "P-1", "cell": {"a": 7.181, "b": 10.894, "c": 11.181, "alpha": 115.45, "beta": 107.58, "gamma": 91.96}, "sites": [["N", "2i", 0.0178, 0.3064, 0.1102], ["N", "2i", 0.0327, 0.8032, 0.5706], ["H", "2i", 0.012, 0.388, 0.561], ["H", "2i", 0.061, 0.877, 0.927], ["H", "2i", 0.137, 0.999, 0.714], ["H", "2i", 0.177, 0.482, 0.169], ["H", "2i", 0.224, 0.069, 0.176], ["H", "2i", 0.279, 0.559, 0.534], ["H", "2i", 0.436, 0.952, 0.822], ["H", "2i", 0.46, 0.451, 0.264], ["V", "2i", 0.2593, 0.1732, 0.5348], ["V", "2i", 0.2671, 0.6777, 0.0116], ["C", "2i", 0.0446, 0.1856, 0.1135], ["C", "2i", 0.0803, 0.6773, 0.519], ["C", "2i", 0.1714, 0.9057, 0.6834], ["C", "2i", 0.1778, 0.4061, 0.1743], ["C", "2i", 0.2259, 0.1621, 0.1754], ["C", "2i", 0.262, 0.6499, 0.5779], ["C", "2i", 0.3577, 0.887, 0.7474], ["C", "2i", 0.3651, 0.3902, 0.2381], ["C", "2i", 0.3953, 0.2664, 0.2386], ["C", "2i", 0.4066, 0.7571, 0.696], ["O", "2i", 0.1677, 0.2337, 0.6943], ["O", "2i", 0.1701, 0.7597, 0.1675], ["O", "2i", 0.1961, 0.9968, 0.3684], ["O", "2i", 0.197, 0.4901, 0.8596], ["O", "2i", 0.3814, 0.2942, 0.5295], ["O", "2i", 0.3973, 0.7862, 0.9944], ["O", "2i", 0.4751, 0.1036, 0.6356], ["O", "2i", 0.4769, 0.616, 0.1263], ["Se", "2i", 0.287, 0.3496, 0.8663], ["Se", "2i", 0.2868, 0.8492, 0.3457]]}}, "measured": ["Measured at an unlisted temperature: a = 7.181 Å, b = 10.894 Å, c = 11.181 Å, α = 115.45°, β = 107.58° and γ = 91.96° (Inorganic Chemistry, 2003; COD 4312465). The relaxed volume is 4.5% smaller. In the measured cell, the relaxed fractional coordinates put every atom but H within 0.09 Å of its measured place, and every H within 0.35 Å. A measured place of H is often rough, above all where it was found with X-rays, which hardly see H and put it too near the atom that it is bonded to."], "notes_on_the_results": {"notes": ["DFT reaches this structure both by itself and after a learned potential has taken the relaxation's first steps. No distortion of lower symmetry was looked for, except any that an order of spins or orbitals brings, so the crystal may be unstable against one.", "Through its 1 N and 4 O, each V shares corners with 3 Se. Through its 3 O, each Se shares corners with 3 V. That count leaves out C.", "The strongest bonds, judged by their lengths, form layers, and the shortest contact between those is H–O at 2.27 Å. Between atoms other than H it is C–O at 3.05 Å.", "The formation energy is relative to N₂ molecules, H₂ molecules, bcc V, graphite, O₂ molecules and trigonal Se."]}, "run_times": {"relaxation_and_ground_state": ["The learned potential PET-OMat, first guess at the structure, which DFT may not use (64 atoms): 38 s on 4 vCPUs (AMD EPYC).", "r²SCAN+rVV10 single point, 39 runs: from 9 s (64 atoms, 16 k-points, light settings) to 35 s (128 atoms, 8 k-points, spin-polarised, light settings) on 16 vCPUs (AMD EPYC), summing to 15 min.", "r²SCAN+rVV10 relaxation, 8 runs (spin-polarised): from 22 s (64 atoms, 16 k-points, 2 steps) to 3.2 min (64 atoms, 96 k-points, 3 steps) on 16 vCPUs (AMD EPYC), summing to 14 min.", "r²SCAN+rVV10 single point with band energies, 2 runs (128 atoms, 48 k-points, spin-polarised): 2.1 min (bands at 15 k-points) and 3.6 min (bands at 54 k-points) on 16 vCPUs (AMD EPYC).", "Together these used 9.3 vCPU-hours."]}}